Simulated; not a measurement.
{"formula": "Ba3SrBiO6", "space_group": "R-3", "property": "band gap under pressure", "method": {"name": "r²SCAN, from cells of slightly less and more volume with the shape and atoms relaxed, at 0 K", "program": "dft", "known_error": "In our tests of r²SCAN on nine mostly stiff crystals without moments, the gap's dE/d ln V was on average 1.0 eV from the measured one and its dE/dP 7 meV per GPa, though a soft crystal's error per GPa can be many times that."}, "notes": ["The slopes leave out spin–orbit coupling, which can change them."], "caution": "Some of these results are doubtful; see the notes after them.", "structure": {"cell": {"a": 10.605, "c": 12.554}, "sites": [["Ba", "18f", 0.0043, 0.3608, 0.2489], ["Sr", "6c", 0, 0, 0.2524], ["Bi", "3a", 0, 0, 0], ["Bi", "3b", 0, 0, 0.5], ["O", "18f", 0.0183, 0.1858, 0.3837], ["O", "18f", 0.0273, 0.8525, 0.899]], "relaxed_in": "r²SCAN", "starting_structure": "a guess, made by putting other elements into another crystal's structure, and relaxing or resizing it with learned potentials"}, "values": {"gap_slope_with_pressure_meV_per_GPa": -3.5, "gap_slope_with_log_volume_eV": 0.27, "least_direct_gap_slope_with_log_volume_eV": -0.09, "hydrostatic_bulk_modulus_GPa": 77.6}, "ground_state": {"method": "r²SCAN", "program": "dft", "energy_above_hull_meV_per_atom": 7, "band_gap_eV": 0.77, "band_gap_with_spin_orbit_eV": 0.77, "magnetic_order": "none"}, "notes_on_the_results": {"notes": ["With 2% less and more volume (steps of 0.02 in ln V), and the shape and atoms relaxed, the pressure changes by +1.63 and −1.48 GPa, which is a bulk modulus of 77.6 GPa. Each 1% of volume changes a by 0.38% and c by 0.25%.", "The r²SCAN gap changes by −4 meV when squeezed and by +7 meV when stretched, so dE/d ln V is 0.27 eV and dE/dP is −3.5 meV per GPa.", "The least direct gap changes by +3 meV when squeezed and by −1 meV when stretched, so its dE/d ln V is −0.09 eV and its dE/dP is 1.1 meV per GPa. The two sides differ, so that slope is rough.", "A slope of under 1 eV in the volume is within the method's error, so even its sign is unsure.", "The remaining notes are on the crystal's structure and ground state.", "At its size, the gap in r²SCAN is typically 20 to 40% too narrow, by our tests, and can be under half the real one."]}, "run_times": {"this_property": ["r²SCAN relaxation in a fixed cell, 5 runs (22 atoms, 108 k-points): from 11 s (1 step) to 37 s (7 steps) on 16 vCPUs (AMD EPYC), summing to 1.8 min.", "r²SCAN single point with band energies, 3 runs (22 atoms, 54 k-points, bands at 29 k-points): 9 to 16 s each on 16 vCPUs (AMD EPYC), summing to 36 s.", "Together these used 39 vCPU-minutes."]}}